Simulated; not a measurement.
{"formula": "ZnBr2", "space_group": "I4_1/acd", "property": "relaxed structure and ground state", "method": {"name": "PBE", "program": "dft", "in_general": "The crystal is relaxed with density functional theory in a plane-wave PAW code, using PBE, a GGA functional, with spin. DFT starts from a learned potential's guess (PET-MAD or PET-OMat) where that lies near the starting structure, and from the starting structure too where the guess goes far. A few collinear magnetic orders are tried wherever a moment survives, and the relaxation keeps the starting symmetry unless such an order lowers it. All this is at 0 K, for perfectly ordered crystals, without zero-point energy, spin–orbit coupling, a Hubbard U or long-range dispersion forces."}, "structure": {"origin_choice": 2, "cell": {"a": 12.787, "c": 21.436}, "sites": [["Zn", "32g", 0.0853, 0.1247, 0.311], ["Br", "16d", 0, 0.25, 0.0084], ["Br", "16e", 0.1889, 0, 0.25], ["Br", "32g", 0.0396, 0.03, 0.8754]], "relaxed_in": "PBE", "starting_structure": "a measured one from the Crystallography Open Database", "before_relaxation": {"space_group": "I4_1/acd", "origin_choice": 2, "cell": {"a": 11.389, "c": 21.773}, "sites": [["Zn", "32g", 0.1112, 0.1243, 0.3123], ["Br", "16d", 0, 0.25, 0.0043], ["Br", "16e", 0.2366, 0, 0.25], ["Br", "32g", 0.0135, 0.0028, 0.8754]]}}, "values": {"volume_Å3_per_atom": 36.51, "density_g_per_cm3": 3.41, "formation_energy_eV_per_atom": -0.916, "band_gap_eV": 3.49, "least_direct_gap_eV": 3.49, "magnetic_order": "none"}, "measured": ["Measured at an unlisted temperature: a = 11.389 Å and c = 21.773 Å (Zeitschrift für Kristallographie 166, 189, 1984; COD 8104393). The relaxed volume is 24.1% larger. In the measured cell, the relaxed fractional coordinates put the farthest atom 0.54 Å from its measured place."], "notes_on_the_results": {"notes": ["Relaxed ZnBr₂: space group I4_1/acd, 48 atoms in the primitive cell, 36.51 Å³ per atom, 3.41 g/cm³", "Neighbours: Zn has 4 Br (1 at 2.43, 1 at 2.44 and 2 at 2.45 Å) [ZnBr₄ tetrahedron, angles 102 to 112°]. Br1 has 2 Zn at 2.44 Å (105° apart). Br2 has 2 Zn at 2.45 Å (115° apart). Br3 has 2 Zn at 2.43 and 2.45 Å (105° apart). The shortest Zn–Zn distance is 3.88 Å.", "DFT ends in this structure both from the starting structure and from a learned potential's guess.", "Formation energy: −0.916 eV per atom, from hcp Zn (space group P6_3/mmc) and solid Br₂ (space group Cmce).", "Magnetism: no moments survive from a start with parallel spins.", "Band gap (PBE): 3.49 eV, direct, at Γ."]}, "run_times": {"this_calculation": ["The learned potential PET-MAD, first guess at the structure, which DFT may not use (48 atoms): 23 s on 4 vCPUs (AMD EPYC).", "PBE single point, 2 runs (48 atoms, 2×2×2 k-mesh, spin-polarised): 94 to 99 s each on 4 vCPUs (Intel Xeon).", "PBE relaxation, 5 runs (48 atoms): from 11 s (2×2×2 k-mesh, 2 steps) to 60 s (2×2×2 k-mesh, 7 steps) on 16 vCPUs, summing to 1.9 min.", "PBE single point with band energies, 2 runs (48 atoms, 2×2×2 k-mesh): 23 s (bands at 3 k-points) and 45 s (bands at 15 k-points) on 16 vCPUs (Intel Xeon).", "Together these used 63 vCPU-minutes."]}}